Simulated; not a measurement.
{"property": "how strain changes a hop's barrier", "host": "zircon-type ZrSiO4", "formula": "ZrSiO4", "defect": "an interstitial Ru", "symbol": "Ru_i", "method": "Plane-wave PAW DFT, in a supercell of 180 sites with one k-point away from Γ, Gaussian smearing of 0.01 eV and no symmetry, at 0 K and without vibrations, dispersion or spin–orbit coupling. The starts are the lowest form and the highest saddle of the lowest path for long-range travel that a search with elastic bands had found in r²SCAN, without strain and with an older build. r²SCAN relaxed the atoms to 0.005 eV/Å without strain, and to 0.01 at each strain of the series. The saddle, to twice those forces, came from a minimum-mode search that tested its curvature and order once but not its ends, and was mostly followed by relaxations across that mode and our own Newton steps along it. HSE06 and PBEsol each moved the atoms again, without strain. Each method has its own lattice and elastic constants, and its cutoff's middle is 570 eV in r²SCAN, 510 eV in HSE06 and 510 eV in PBEsol. Each relaxed cell was searched for lower electronic states, with an open shell's net spin held. A strained one starts from the unstrained structure and magnetic order, so another form may come lower under strain. Dipoles come from the stress less the perfect supercell's, averaged over the defect's own symmetry. Charged formation energies have Kumagai and Oba's correction, with r²SCAN's static permittivity and its slope in the strain. Their dipoles take the band edge's own slope, in place of the program's estimated offset. A barrier is a plain difference of energies.", "known_error": "This kind missed its check against measurements. The main methods missed five measured migration volumes, all small, by 93% of their mean size on average. Only one was in a host with a gap, germanium, where r²SCAN has the right sign but over twice the size. No saddle's anisotropy was checked. A migration volume can depend on the supercell's size, mostly in oxides and Ge. In r²SCAN a larger supercell changed 13 of 77 migration volumes by over 10% and 0.5 Å³, with a median of 19% among those. Ten of them were among the 32 in oxides, and two among the five in Ge.", "definitions": "Strain and stress are positive in tension. The conventional cell's a lies along x and its b in the plane of x and y, and tensors are listed as xx, yy, zz, yz, xz and xy. The elastic dipole is minus the formation energy's slope in the strain, with the atoms' chemical potentials fixed. The relaxation volume is that energy's slope in the pressure, where 1 Å³ is 6.24 meV/GPa. It's the crystal's change of volume at a fixed number of sites. An atom's listed neighbours are only its nearest, and may leave out bonds that are over about a tenth longer. A charged defect's values depend on where its electrons go, and have the Fermi level tied to the valence band's top unless they name the conduction band. Where a strain splits either edge, dipoles and slopes take its mean. The barrier is the saddle's energy over the lowest form's, which needn't lie beside it, and leaves out the defect's formation. The migration dipole is the saddle's less the mean over the lowest form's orientations, and a positive migration volume means that pressure raises the barrier. Under biaxial strain the crystal is a film on the named plane with a free face, and under uniaxial stress a bar along the named direction with free sides, both by linear elasticity. Slopes are for the printed orientation under each equivalent plane or direction. The series takes at each sign the one that lowers the energy most, as if the defect could turn, and does so for the form and the saddle separately, so it gives the easiest copy of this hop, which needn't be enough for long-range travel. The barrier's slopes hold only while a strain splits the lowest form's orientations by less than kT.", "notes": ["By the search, a change of spin on the way could lower the barrier.", "Another path's top lay within 0.15 eV of this saddle, and could come lower under strain.", "This charge needn't be the stable one at a given Fermi level.", "All the methods share a supercell and k-point that needn't have the host's symmetry. Where an unpaired electron has nearly equal orbitals to choose from, that can pick one or turn the dipole."], "host_crystal": {"space_group": "I4_1/amd", "a_b_c_Å": {"r²SCAN": [6.623, 6.623, 5.988], "HSE06": [6.616, 6.616, 5.966], "PBEsol": [6.616, 6.616, 5.976]}, "volume_per_atom_Å3": {"r²SCAN": 10.94, "HSE06": 10.88, "PBEsol": 10.9}, "bulk_modulus_GPa": {"r²SCAN": 223, "HSE06": 223, "PBEsol": 217}, "elastic_constants_in_r²SCAN_GPa": {"C11": 417, "C12": 66, "C13": 154, "C33": 480, "C44": 110, "C66": 49}, "band_gap_eV": {"r²SCAN": 5.24, "HSE06": 6.49, "PBEsol": 4.7}, "gap_under_pressure_meV_per_GPa": {"r²SCAN": 27.6, "HSE06": 27.5, "PBEsol": 25.8}}, "lowest_form": {"charge": 1, "net_spin_μB": 1, "structure_in_r²SCAN": {"point_group_within_0.04_Å": "1", "in_words": "One Ru lies between the sites, with 4 O at 2.05 to 2.18 Å, 1 O at 2.34 Å, 2 Si at 2.50 to 2.52 Å and 2 Zr at 2.68 to 2.73 Å. The host's other largest moves are O by 0.38 Å and O by 0.35 Å. The largest moments, in μB, are 0.77 on Ru.", "nearest_atoms_Å": ["Ru 0.00 0.00 0.00", "O 2.02 -0.28 0.22", "O -2.02 -0.28 -0.34", "O -0.46 -1.43 1.57", "O 0.42 1.74 -1.24", "O -0.45 1.99 1.14", "Si 1.75 -1.56 -0.84", "Si -1.84 -1.58 0.68", "Zr 1.73 1.92 0.73", "Zr -1.76 1.92 -0.83"]}, "Bader_charges_and_volumes_in_r²SCAN": "Ru +0.65 e and 13.7 Å³; the perfect host's O -1.52 e and 13.3 Å³; the perfect host's Si +3.32 e and 2.8 Å³; the perfect host's Zr +2.77 e and 9.6 Å³", "elastic_dipole_eV": {"r²SCAN": [17.7, 11.2, 9.5, 2.9, -1.3, -0.5], "HSE06": [17.2, 10.6, 9.4, 2.8, -1.3, -0.6], "PBEsol": [15.6, 9.4, 9.3, 3.0, -1.0, -0.3]}, "relaxation_volume_Å3": {"r²SCAN": 9.6, "HSE06": 9.3, "PBEsol": 8.7}, "relaxation_volume_with_the_Fermi_level_at_the_conduction_band_Å3": {"r²SCAN": 14.1, "HSE06": 13.7, "PBEsol": 12.9}}, "saddle": {"charge": 1, "net_spin_μB": 1, "structure_in_r²SCAN": {"point_group_within_0.04_Å": "2", "in_words": "One Ru lies between the sites, with 4 O at 2.13 Å, 2 O at 2.51 Å, 1 Si at 2.53 Å, 1 Zr at 2.60 Å and 2 Zr at 2.89 Å. The host's other largest moves are O by 0.35 Å and O by 0.35 Å. The largest moments, in μB, are 0.83 on Ru.", "nearest_atoms_Å": ["Ru 0.00 0.00 0.00", "O 1.81 0.47 -1.02", "O 0.47 1.81 1.02", "O 0.47 -2.03 0.44", "O -2.03 0.47 -0.44", "O -0.48 -1.63 -1.85", "O -1.63 -0.48 1.85", "Si 1.79 1.79 0.00", "Zr -1.84 -1.84 0.00", "Zr -1.78 1.70 1.51", "Zr 1.70 -1.78 -1.51"]}, "Bader_charges_and_volumes_in_r²SCAN": "Ru +0.69 e and 14.0 Å³", "elastic_dipole_eV": {"r²SCAN": [19.1, 19.1, 8.0, -1.6, 1.6, -0.1], "HSE06": [18.3, 18.3, 7.8, -1.4, 1.4, -0.3], "PBEsol": [15.4, 15.4, 7.0, -1.0, 1.0, -0.2]}, "relaxation_volume_Å3": {"r²SCAN": 12.1, "HSE06": 11.6, "PBEsol": 10.1}, "relaxation_volume_with_the_Fermi_level_at_the_conduction_band_Å3": {"r²SCAN": 16.5, "HSE06": 16.0, "PBEsol": 14.2}}, "hop": {"largest_moves_between_its_ends": "Ru by (-0.2, 0.2, -1.4) Å", "barrier_eV": {"r²SCAN": 1.33, "HSE06": 1.36, "PBEsol": 1.29}, "migration_dipole_eV": {"r²SCAN": [4.7, 4.7, -1.5, -1.6, 1.6, -0.1], "HSE06": [4.4, 4.4, -1.6, -1.4, 1.4, -0.3], "PBEsol": [3.0, 3.0, -2.3, -1.0, 1.0, -0.2]}, "migration_volume_Å3": {"r²SCAN": 2.4, "HSE06": 2.3, "PBEsol": 1.4}, "slopes_of_the_barrier": {"meV_per_%_of_biaxial_strain": {"(0 0 1)": {"r²SCAN": -104, "HSE06": -98, "PBEsol": -74}}, "meV_per_%_of_strain_under_uniaxial_stress": {"[1 0 0], [0 1 0]": {"r²SCAN": -50, "HSE06": -47, "PBEsol": -35}}}, "classical_rates_with_an_assumed_prefactor_of_1e13_per_s": {"at_400_°C": {"log10_of_hops_per_s": {"r²SCAN": 3.0, "HSE06": 2.8, "PBEsol": 3.3}, "factor_at_1_GPa_of_pressure": {"r²SCAN": 0.77, "HSE06": 0.78, "PBEsol": 0.86}, "range_of_the_methods_in_decades": 0.5}}}, "agreement_of_the_methods": "Each of the defect's volumes and slopes has 3 methods. Of the 7 that aren't close to zero, they agree on every sign, and their range is a median 16% of the largest size.", "series_in_r²SCAN": {"hydrostatic_pressure": {"volume_change_%": [-1.5, 0.0, 1.5], "pressure_GPa": [3.48, 0.0, -3.21], "lowest_form": {"mean_distance_from_Ru_to_its_4_nearest_O_Å": [2.112, 2.116, 2.121]}, "saddle": {"mean_distance_from_Ru_to_its_4_nearest_O_Å": [2.124, 2.129, 2.134]}, "barrier_eV": [1.38, 1.332, 1.279]}, "biaxial_strain_on_(0 0 1)": {"strain_%": [-2.0, -1.0, 0.0, 1.0, 2.0], "stress_GPa": [-8.51, -4.05, 0.0, 3.64, 6.89], "volume_change_per_unit_strain": 1.36, "lowest_form": {"mean_distance_from_Ru_to_its_4_nearest_O_Å": [2.104, 2.111, 2.116, 2.122, 2.128]}, "saddle": {"mean_distance_from_Ru_to_its_4_nearest_O_Å": [2.112, 2.12, 2.129, 2.139, 2.15]}, "barrier_eV": [1.52, 1.43, 1.332, 1.223, 1.104]}, "uniaxial_stress_along_[1 0 0]_unless_another_is_named": {"strain_%": [-1.0, 0.0, 1.0], "stress_GPa": [-3.81, 0.0, 3.53], "volume_change_per_unit_strain": 0.65, "lowest_form": {"direction": ["[0 1 0]", null, "[1 0 0]"], "mean_distance_from_Ru_to_its_4_nearest_O_Å": [2.114, 2.116, 2.12]}, "saddle": {"mean_distance_from_Ru_to_its_4_nearest_O_Å": [2.125, 2.129, 2.134]}, "barrier_eV": [1.412, 1.332, 1.311]}}, "run_times": ["r²SCAN relaxation and search for lower states of the perfect supercell, in the DFT code (180 atoms): 416 s on 8 vCPUs (AMD EPYC).", "r²SCAN relaxation and search for lower states, in the DFT code (181 atoms): 587 s on 8 vCPUs (AMD EPYC 9755).", "r²SCAN relaxations and searches for lower states under strain of the perfect supercell, in the DFT code, 4 runs (180 atoms): 612 to 976 s each on 8 vCPUs (AMD EPYC).", "r²SCAN relaxations and searches for lower states under strain, in the DFT code (181 atoms): 3,193 s on 8 vCPUs (AMD EPYC 9755).", "r²SCAN saddle search and search for lower states, in the DFT code (181 atoms): 5,272 s on 8 vCPUs (AMD EPYC 9755).", "r²SCAN saddle searches and searches for lower states under strain, in the DFT code (181 atoms): 6,361 s on 8 vCPUs (AMD EPYC 9755).", "HSE06 relaxation and search for lower states of the perfect supercell, in the DFT code (180 atoms): 40 s on one H100.", "HSE06 relaxation and search for lower states, in the DFT code (181 atoms): 38 s on one H100.", "HSE06 saddle search and search for lower states, in the DFT code (181 atoms): 67 s on one H100.", "PBEsol relaxation and search for lower states of the perfect supercell, in the DFT code (180 atoms): 130 s on 8 vCPUs (AMD EPYC).", "PBEsol relaxation and search for lower states, in the DFT code (181 atoms): 372 s on 8 vCPUs (AMD EPYC 9755).", "PBEsol saddle search and search for lower states, in the DFT code (181 atoms): 2,591 s on 8 vCPUs (AMD EPYC 9755)."]}